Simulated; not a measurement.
{"formula": "RbCuRhCl6", "space_group": "C2", "property": "Bader charges", "method": {"name": "r²SCAN+U+rVV10 (U = 3 eV on Cu), with Bader's analysis of the density", "program": "our DFT code", "known_error": "In our tests on over 100 crystals, our DFT code's and VASP's mean charges of an element differed by 0.01 e in the median, and by about 0.3 e at most, in perchlorates, where our DFT code's match a calculation with all the electrons."}, "notes": ["Sites are numbered by element in the order of the structure's list, and are given only where an element's atoms differ by 0.05 e or more.", "A Bader charge is not an oxidation state: in a salt it's usually smaller, and in an alloy it also counts how the atoms share the space.", "Our own script averages the atoms' charges, and gives any maximum of the density on a bond between two like atoms of a non-metal or metalloid to those atoms.", "The remaining notes are on the crystal's structure and ground state.", "In our tests on five chlorides and bromides, the gap in r²SCAN with a U was up to 1.5 eV too narrow.", "r²SCAN+U+rVV10 can choose the wrong magnetic order, or give one to a crystal that really has none.", "Where Cu is beyond divalent, the gap and the moments can be false: r²SCAN with a U gave both to LaCuO₃, whose films are paramagnetic metals (Wang et al., arXiv:2504.07369, 2025).", "With a U, an order of the d orbitals can distort a crystal far more than it really does."], "caution": "The crystal's structure or ground state is in some doubt; see the notes after the results.", "values": {"mean_charges_e": {"Rb": 0.89, "Cu": 1.03, "Rh": 1.04, "Cl": -0.49}, "charges_of_unlike_sites_e": {"Cl1": -0.48, "Cl2": -0.53, "Cl3": -0.47}, "mean_basin_volumes_Å3": {"Rb": 28.4, "Cu": 10.5, "Rh": 13.1, "Cl": 28.2}}, "structure": {"cell": {"a": 6.312, "b": 10.403, "c": 7.331, "beta": 91.95}, "sites": [["Rb", "2a", 0, 0, 0], ["Cu", "2b", 0, 0.6846, 0.5], ["Rh", "2b", 0, 0.3512, 0.5], ["Cl", "4c", 0.1324, 0.5201, 0.6859], ["Cl", "4c", 0.1582, 0.2018, 0.6983], ["Cl", "4c", 0.1893, 0.8411, 0.6646]], "relaxed_in": "r²SCAN+U+rVV10 (U = 3 eV on Cu)", "starting_structure": "a calculated one from the Alexandria database"}, "ground_state": {"method": "r²SCAN+U+rVV10", "program": "our DFT code", "energy_above_hull_meV_per_atom": 53, "magnetic_order": "ferromagnetic", "kind_of_order_is_decided_in_this_method": false}, "notes_on_the_results": {"notes": ["The basins leave out 8% of the cell, where the density is under 0.001 electrons per bohr³.", "The remaining notes are on the crystal's structure and ground state.", "The crystal's relaxation began in space group P312 with 9 atoms in the primitive cell, and didn't keep that symmetry.", "The magnetic order is undecided, since the lowest states are too close to rank with confidence."]}, "run_times": {"this_property": ["Our DFT code, r²SCAN+U+rVV10 single point with Bader charges (9 atoms, 192 k-points, spin-polarised): 46 s on 16 vCPUs (Intel Xeon)."]}}